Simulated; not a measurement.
{"formula": "Sr2NiRuO6", "space_group": "P4/mnc", "property": "orbital make-up of the electronic states", "method": {"name": "r²SCAN+U (U = 2.4 eV on Ni), with Löwdin's projections of the states", "program": "our DFT code", "known_error": "In our tests on eleven compounds of Cr to Ni, VASP's U, which acts on other orbitals than our DFT code's, gave the d states 1 to 9 points more of the valence edge, in one made the lowest empty state another band's, and moved the d states' centre up by up to 0.4 eV and the anion's p down by up to 0.6 in the five where those were compared, while another choice of orbitals often changes a share by 10 to 60% of itself."}, "notes": ["Our DFT code projects the states on free atoms' orbitals, made orthogonal by Löwdin's method, and our own script averages over energy, so counts and shares are approximate.", "A shell's centre is the mean energy of the middle 80% of its filled states, over all its element's atoms, and its marks are the means around their 10% and 90% points. Its count includes its share of the bonds, so a formally empty shell has one too.", "What a shell has below the lowest energy that is counted, as in the 2s bands of N, O and F, is left out, so its count can be short.", "Energies are from the Fermi level, and states are counted down to −12 eV. A shell may have gaps between its marks, so its centre is a mean and needn't be a level. Weight in a distant band can pull a mark far out, and the centre too.", "The U lowers the filled states of the shell that it acts on and raises the empty ones, so these figures depend on its size.", "Densities of states are of both spins, and are converged to about 5%, except beside narrow peaks and in dips. Those at the Fermi level are averaged over about 0.1 eV, so beside a steep edge they take in its tail.", "The rest of the states lies in shells that aren't named, such as most elements' outer s, or in no orbital, as between the atoms. Most metals' empty p shells aren't projected on, so their neighbours' counts and shares take in part of that weight.", "The empty d shell of Sr is projected on for the shares, and not for the counts.", "The d shell of Sr is wide enough to take in part of the neighbours' states, so its weight at the Fermi level can be too high.", "The remaining notes are on the crystal's structure and ground state.", "r²SCAN+U can choose the wrong magnetic order, or give one to a crystal that really has none."], "caution": "The crystal's structure or ground state is in some doubt; see the notes after the results.", "structure": {"cell": {"a": 5.512, "c": 7.915}, "sites": [["Sr", "4d", 0, 0.5, 0.25], ["Ni", "2a", 0, 0, 0], ["Ru", "2b", 0, 0, 0.5], ["O", "4e", 0, 0, 0.2573], ["O", "8h", 0.2284, 0.286, 0]], "relaxed_in": "r²SCAN+U (U = 2.4 eV on Ni)", "starting_structure": "a calculated one from the Alexandria database"}, "values": {"filled_shells": {"Ni 3d": {"electrons_per_atom": 8.1, "centre_eV": -3.19, "lower_mark_eV": -5.7, "upper_mark_eV": -1.0}, "Ru 4d": {"electrons_per_atom": 5.4, "centre_eV": -4.94, "lower_mark_eV": -6.6, "upper_mark_eV": -0.6}, "O 2p": {"electrons_per_atom": 5.0, "centre_eV": -2.86, "lower_mark_eV": -5.9, "upper_mark_eV": -0.8}}, "states_at_the_fermi_level_per_eV_per_atom": 0.46, "mean_states_per_eV_per_atom_in_ranges_from_the_fermi_level": {"−1.5 to 0 eV": 0.74, "−0.3 to 0 eV": 0.49, "0 to 0.3 eV": 0.32, "0 to 1.5 eV": 0.26}, "shares_at_the_fermi_level_percent": {"O 2p": 56, "Ru 4d": 37, "Sr 4d": 3, "Ni 3d": 2, "the rest": 3}, "states_at_the_fermi_level_per_eV_per_atom_of_its_element": {"Sr 4d": 0.067, "Ni 3d": 0.08, "Ru 4d": 1.69, "O 2p": 0.43}}, "ground_state": {"method": "r²SCAN+U", "program": "our DFT code", "energy_above_hull_meV_per_atom": 10, "magnetic_order": "ferromagnetic"}, "notes_on_the_results": {"notes": ["Within 1.5 eV of the Fermi level the density of states, per eV and atom and averaged over about 0.1 eV, is highest (1.34) at −1.30 eV. It stays above half of that from −2.43 to −0.68 eV, which reaches beyond those 1.5 eV. Unaveraged, it is under 0.002, as in a gap or a very light band, from about +0.38 to +0.73 eV.", "The remaining notes are on the crystal's structure and ground state.", "The Ru ions lie on a symmetry axis and, by a rough count from the net moment, may have their d level partly filled. Uniform strains that split it led to no clearly lower state, but no run started from a Jahn–Teller distortion that alternates from ion to ion. So r²SCAN+U could have missed a gap that needs such a distortion, or an order of the orbitals or charges.", "The electrons with a U may settle in several states, and this is the lowest that a search found in this cell.", "The crystal comes out as a metal with its U, which suits insulators: a U favours moments, and an order of charges or orbitals that would open a gap can be missed.", "The ground state leaves out spin–orbit coupling, which is strong on Ru, and can change or remove the moments, and with them the order and any gap."]}, "run_times": {"this_property": ["Our DFT code, r²SCAN+U single point with density of states, 2 runs (20 atoms, 245 k-points, 1,296-point k-mesh for the density of states, spin-polarised): 91 s to 1.9 min each on 16 vCPUs (Intel Xeon).", "Of these, the runs added for the analysis of the shells (methods run: r²SCAN+U) used 31 vCPU-minutes.", "Of these, the runs added for the analysis of the Fermi level (methods run: r²SCAN+U) used 24 vCPU-minutes.", "A calculation may also rest on runs that weren't added for it."]}}